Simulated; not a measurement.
{"formula": "CsRuV2O8", "space_group": "C2/m", "property": "orbital make-up of the electronic states", "method": {"name": "r²SCAN, with Löwdin's projections of the states", "program": "our DFT code", "known_error": "In our tests on 61 crystals, our DFT code and VASP agreed within 0.05 eV on a centre and 1 point on a share nine times in ten, but another choice of orbitals often changes a share by 10 to 60% of itself, and typically moves a centre by 0.1 eV, or by 0.3 for an early metal's d and 0.7 for a metal's p."}, "notes": ["Our DFT code projects the states on free atoms' orbitals, made orthogonal by Löwdin's method, and our own script averages over energy, so counts and shares are approximate.", "A shell's centre is the mean energy of the middle 80% of its filled states, over all its element's atoms, and its marks are the means around their 10% and 90% points. Its count includes its share of the bonds, so a formally empty shell has one too.", "What a shell has below the lowest energy that is counted, as in the 2s bands of N, O and F, is left out, so its count can be short.", "Energies are from the valence-band top, and states are counted down to −12 eV, or −17 for Cs 5p. A shell may have gaps between its marks, so its centre is a mean and needn't be a level. Weight in a distant band can pull a mark far out, and the centre too.", "The shares of the highest filled and the lowest empty state are means over any states that are degenerate with them. Those within 0.3 eV can differ, since a flatter band nearby can outweigh that state.", "The rest of the states lies in shells that aren't named, such as most elements' outer s, or in no orbital, as between the atoms. Most metals' empty p shells aren't projected on, so their neighbours' counts and shares take in part of that weight.", "The empty d shell of Cs isn't projected on, so the other atoms' shares take in part of that weight.", "These states are calculated without spin–orbit coupling, which would split Cs 5p.", "The remaining notes are on the crystal's structure and ground state.", "r²SCAN can choose the wrong magnetic order, or give one to a crystal that really has none."], "caution": "The crystal's structure or ground state is in some doubt; see the notes after the results.", "values": {"filled_shells": {"Cs 5p": {"electrons_per_atom": 6.0, "centre_eV": -5.91, "lower_mark_eV": -6.1, "upper_mark_eV": -4.9}, "Ru 4d": {"electrons_per_atom": 5.4, "centre_eV": -4.26, "lower_mark_eV": -6.3, "upper_mark_eV": -0.3}, "V 3d": {"electrons_per_atom": 3.0, "centre_eV": -3.32, "lower_mark_eV": -5.4, "upper_mark_eV": -1.9}, "O 2p": {"electrons_per_atom": 4.8, "centre_eV": -2.62, "lower_mark_eV": -5.3, "upper_mark_eV": -0.9}}, "shares_within_0.3_eV_of_the_valence_band_top_percent": {"O 2p": 60, "Ru 4d": 33, "V 3d": 4, "the rest": 3}, "shares_within_0.3_eV_of_the_conduction_band_bottom_percent": {"Ru 4d": 55, "O 2p": 25, "V 3d": 17, "the rest": 3}, "shares_of_the_highest_filled_state_percent": {"O 2p": 64, "Ru 4d": 31, "V 3d": 3, "the rest": 2}, "shares_of_the_lowest_empty_state_percent": {"Ru 4d": 58, "V 3d": 20, "O 2p": 19, "the rest": 3}}, "structure": {"cell": {"a": 8.908, "b": 5.578, "c": 8.486, "beta": 94.77}, "sites": [["Cs", "2a", 0, 0, 0], ["Ru", "2c", 0, 0, 0.5], ["V", "4i", 0.3704, 0, 0.6839], ["O", "4i", 0.214, 0, 0.5499], ["O", "4i", 0.3251, 0, 0.8645], ["O", "8j", 0.0213, 0.2416, 0.3415]], "relaxed_in": "r²SCAN", "starting_structure": "a calculated one from the Open Quantum Materials Database"}, "ground_state": {"method": "r²SCAN", "program": "our DFT code", "energy_above_hull_meV_per_atom": 9, "magnetic_order": "antiferromagnetic"}, "notes_on_the_results": {"notes": ["The highest energy at which Cs 5p holds most of the states is −5.81 eV, with no empty range between that and the next filled states.", "The remaining notes are on the crystal's structure and ground state.", "In its magnetic order, a distortion shifts atoms by up to 0.02 Å, which is averaged out in the structure that is given.", "Without a U, the gap in r²SCAN of a compound with moments on an open d shell can be several times too narrow.", "The ground state leaves out spin–orbit coupling, which is strong on Ru, and can change or remove the moments, and with them the order and any gap."]}, "run_times": {"this_property": ["Our DFT code, r²SCAN single point with density of states (24 atoms, 45 k-points, 539-point k-mesh for the density of states, spin-polarised): 2.1 min on 16 vCPUs (Intel Xeon)."]}}